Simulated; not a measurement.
{"formula": "Cs3HoSc2Te6", "space_group": "C2/m", "property": "band gap", "method": {"name": "HSE06, without phonons or spin–orbit coupling, but for the values that name the coupling", "program": "our DFT code", "known_error": "In our tests on six semiconductors with 4f electrons in the core, HSE06's gap was narrower than the measured one, mostly an edge of absorption, by 0.35 eV on average and by up to 0.6."}, "notes": ["Real 4f levels can lie within the gap, and absorb light below it.", "Coordinates of k are in the reciprocal axes of the conventional cell.", "The remaining notes are on the crystal's structure and ground state.", "Ho is calculated as trivalent, with its 4f electrons held in the core, so their moment and levels are left out. Its PAW file is pslibrary's, regenerated with an added f projector that was set by agreement with VASP.", "The ground state's values with spin–orbit coupling are our DFT code's without it, plus the changes that VASP finds in r²SCAN, since our DFT code can't add it with our PAW files that hold 4f electrons in the core."], "caution": "The crystal's structure or ground state is in some doubt; see the notes after the results.", "values": {"band_gap_eV": 1.65, "gap_type": "indirect", "valence_top_at": "Γ", "conduction_bottom_at": "zone-boundary point k = (0, 1, 0)", "least_direct_gap_eV": 2.29, "least_direct_gap_at": "Γ", "band_gap_with_spin_orbit_eV": 1.36, "least_direct_gap_with_spin_orbit_eV": 2.0}, "structure": {"cell": {"a": 7.569, "b": 13.108, "c": 9.164, "beta": 105.99}, "sites": [["Cs", "2a", 0, 0, 0], ["Cs", "4g", 0, 0.3372, 0], ["Ho", "2d", 0, 0.5, 0.5], ["Sc", "4h", 0, 0.1671, 0.5], ["Te", "4i", 0.2179, 0, 0.6836], ["Te", "8j", 0.2334, 0.3284, 0.6854]], "relaxed_in": "r²SCAN+rVV10", "starting_structure": "a calculated one from the Alexandria database"}, "ground_state": {"method": "r²SCAN+rVV10", "program": "our DFT code", "energy_above_hull_meV_per_atom": 6, "band_gap_eV": 1.21, "band_gap_with_spin_orbit_eV": 0.92, "magnetic_order_without_4f_moments": "none"}, "notes_on_the_results": {"notes": ["The gap with spin–orbit coupling is HSE06's, less the 0.29 eV that the coupling takes from the gap in VASP's r²SCAN on this structure. That is only an estimate, and may be too wide, since VASP's band edges weren't searched for. The least direct gap with it is estimated in the same way. The coupling can't be added in our DFT code, since our PAW files with 4f electrons in the core are only scalar-relativistic.", "The remaining notes are on the crystal's structure and ground state.", "The ground state's band edges weren't searched for again with spin–orbit coupling, so its gap with that may be too wide."]}, "run_times": {"this_property": ["Our DFT code, HSE06 single point with band energies (12 atoms, 36 k-points, bands at 6 k-points): 5.3 min on 32 vCPUs (Intel Xeon)."]}}